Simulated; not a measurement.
{"formula": "HgO", "space_group": "Pnma", "property": "lattice thermal conductivity", "of": {"temperature_K": 600}, "method": {"name": "the phonons' Boltzmann equation with three-phonon, four-phonon and isotope scattering, and wave-like tunnelling between branches, on forces from r²SCAN+rVV10", "program": "The DFT code, phono3py 4.13 and FourPhonon 1.3, with our own scripts for the force constants", "known_error": "In our tests near 300 K, some in PBEsol, crystals that were too anharmonic for this method or had imaginary modes came out at 0.3 to 4 times the measured value."}, "notes": ["Wavevectors q are in the reciprocal axes of the conventional cell.", "The values leave out spin–orbit coupling.", "The remaining notes are on the crystal's structure and ground state.", "The gap in r²SCAN+rVV10 is typically 20 to 30% too narrow, by our tests."], "caution": "Some of these results are doubtful; see the notes after them.", "values": {"conductivity_W_per_m_K": null}, "structure": {"cell": {"a": 6.642, "b": 5.484, "c": 3.519}, "sites": [["Hg", "4c", 0.1146, 0.25, 0.249], ["O", "4c", 0.3636, 0.25, 0.5857]], "relaxed_in": "r²SCAN+rVV10", "starting_structure": "a measured one from the Crystallography Open Database"}, "ground_state": {"method": "r²SCAN+rVV10", "program": "dft", "energy_above_hull_meV_per_atom": 0, "magnetic_order": "none"}, "notes_on_the_results": {"notes": ["The conductivity isn't settled, since at 600 K the calculated widths of its phonons are on average 9.7% of their frequencies, and we trust this perturbation theory only up to 8%. Without four-phonon scattering, whose calculated rates are unsure once they are so high, the mean width would be 5.6%. The fitted force constants give no imaginary phonon.", "The solution itself came to 2.10 W/(m K), as a mean over directions. That and the figures below may be far off, and count as no values. In our tests, crystals that were too anharmonic mostly came out at 0.4 to 0.9 times their measured conductivities, but CuI at 4 times. The force constants were fitted to the forces in 140 randomly displaced supercells, with Born charges found by perturbation theory with r²SCAN.", "By direction, the solution came to 4.59 W/(m K) along a, 0.67 along b and 1.04 along c. Across weak bonds the value is the least sure: in three layered crystals, other random supercells moved it by 11 to 24%, and the ratio of the best direction to the worst by up to 37%.", "The heat capacity is 2.47 MJ/(m³ K). In displacements as large as classical thermal motion's, the cubic forces are 27% of the harmonic ones. The strongest bonds set that figure, which says little of a loosely held atom. Over all the modes, most of which carry little heat, the phonons' widths are on average 9.7% of their frequencies, and would be 5.6% without four-phonon scattering. Four-phonon collisions make 30% of the scattering of those that carry the heat.", "Half of the heat is carried by phonons below 64 cm⁻¹, and nine tenths below 382, in a spectrum that reaches 660 and whose widest gap runs from 287 to 350. Half is carried by free paths of over 3.7 nm, in modes that hold 8.4% of the heat capacity. Half is carried by phonons that are faster than 2.0 km/s, and half by those that live longer than 1.8 ps. These medians follow whichever modes still carry the heat, so more scattering can raise them. Those figures are of the mean over directions. In the worst one, half of the heat is carried by modes that hold 1.7% of the heat capacity, and the carriers' velocities have a median component that way of 0.88 km/s, and their lifetimes a median of 3.2 ps. In the best, those are 5.8%, 2.2 km/s and 1.5 ps.", "By frequency, in steps of 50 cm⁻¹ from zero, the shares of the heat are 42, 26, 16, 2, 3, 0, 0, 1, 2 and 3%, with 4% above 500. By branch, counted from the lowest at each wavevector, the first 6 carry 12, 12, 15, 6, 4 and 3%, and the other 18 together 49%.", "These are the 8 modes with the largest shares of the heat on this mesh of 1,215 wavevectors, each with its number of equivalent wavevectors, its frequency, speed and lifetime, and their joint share: branch 3 at q = (1/9, 0, 0), ×2, 19 cm⁻¹, 3.4 km/s, 34 ps, 1.9%; branch 3 at q = (1/9, 1/9, 1/15), ×8, 27 cm⁻¹, 2.6 km/s, 10 ps, 1.2%; branch 3 at q = (1/9, 1/9, 0), ×4, 23 cm⁻¹, 2.9 km/s, 13 ps, 1.1%; branch 3 at q = (1/9, 0, 1/15), ×4, 24 cm⁻¹, 2.9 km/s, 12 ps, 0.9%; branch 3 at q = (0, 0, 1/15), ×2, 16 cm⁻¹, 2.5 km/s, 20 ps, 0.7%; branch 1 at q = (1/9, 0, 0), ×2, 7 cm⁻¹, 1.2 km/s, 92 ps, 0.6%; branch 3 at q = (0, 1/9, 1/15), ×4, 21 cm⁻¹, 2.2 km/s, 12 ps, 0.6%; branch 2 at q = (1/9, 0, 1/15), ×4, 12 cm⁻¹, 1.4 km/s, 28 ps, 0.5%. The modes nearest Γ also stand for the longer waves that the mesh misses, so their shares, and those of the lowest frequencies, depend on the mesh. The four-phonon rates are sampled at random, so the lifetime and share of a mode that is scattered mostly that way can be far off.", "It would be 52% higher without four-phonon scattering, the same with one isotope of each element, and 6% lower by relaxation times, which treat every collision as resisting the flow. Tunnelling between modes gives 10% of it, or 0.21 W/(m K), which is left out of the shares of the heat above. Tunnelling isn't calculated again for any figure in grains, with one isotope or without four-phonon scattering. Our own correction for the longest sound waves, which phono3py's mesh samples poorly, gives 4% of the conductivity. In grains of 100 nm, whose walls scatter every phonon, it is 1.95 W/(m K), or 93% as much.", "At 600 K its phonons are strongly damped. Heat then also shifts their frequencies, which is left out, and can change the value by a third or more.", "A separate calculation of its harmonic spectrum, by frozen waves, found no imaginary mode at its own wavevectors."]}, "run_times": {"this_property": ["Drawing of randomly displaced supercells: 1 s on 4 vCPUs (AMD EPYC).", "r²SCAN+rVV10 single point, 104 runs: from 7 s (40 atoms, 2×2×2 k-mesh) to 23 s (40 atoms, 10 k-points) on 16 vCPUs, summing to 20 min.", "r²SCAN+rVV10 single point, 40 runs: from 13 s (24 atoms, 18 k-points) to 26 s (24 atoms, 20 k-points) on 4 vCPUs (AMD EPYC), summing to 12 min.", "r²SCAN DFPT permittivity and Born charges with their ground state (8 atoms, 120 k-points, further k-points of its own for the field's response): 17 s on 16 vCPUs (AMD EPYC).", "phono3py and FourPhonon, phonon Boltzmann transport with three-phonon scattering and randomly sampled four-phonon processes, after a fit of force constants to given forces (8 atoms, 1,215 three-phonon q-points): 3.5 min on 16 vCPUs (AMD EPYC).", "Together these used 7.1 vCPU-hours."]}}